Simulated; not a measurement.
{"material": "ErS on InGaP₂(001)", "family": "metallic compounds on III–V and II–VI semiconductors", "design": {"semiconductor": "InGaP2", "face": "(001)", "contact": "ErS"}, "name": "ErS on InGaP₂(001)", "semiconductor": "InGaP2", "semiconductor_face": "(001)", "contact": "ErS", "contact_structure": "relaxed from COD 1527342", "contact_space_group": "Fm-3m", "spin": "none, so any magnetic order is left out", "terminating_element": null, "segregated_element": null, "method": "Periodic cells of alternating semiconductor and contact, each with two interfaces and its own orientation of the contact, which takes the strain. The learned potential PET-MAD chose each cell's endings and arrangement. Our DFT code then relaxed all but the semiconductor's middle in r²SCAN (PAW, 480 eV). A barrier joins r²SCAN's Fermi level to the bulk's HSE06 band edges through the electrostatic potential in that middle, with spin–orbit coupling in the valence edge. It and the interface energy are means of the cell's two interfaces. The interface energy is against the bulk semiconductor and the strained contact, whose strain energy is the learned potential's, at the chemical potentials given, which are in the middle of any range that is left free, and against the pure element for any added atoms. That with no reservoir has each cell at the potentials that favour it least, of those that the two crystals allow with the difference between the two mixed elements held as given. A relaxation has settled once its forces are under 0.12 eV/Å and the next step promises under 0.03 eV, or once they are under 0.35 eV/Å and two steps have gained under 0.03 eV.", "check_against_measurements": {"summary": "This method failed its comparison with measurements on such contacts. Against 47 published barriers of cleanly laid contacts on III–V crystals, nearly all pure metals and two on an antimony-covered face, it was 0.30 eV off (root mean square), and 0.19 eV too low on average. The difference between two contacts on one crystal was 0.22 eV off, which is worse than the 0.17 eV of predicting none, though the difference between two semiconductors under one metal did beat that. These compounds, the ordered alloys and interface energies are unchecked. So these values are this method's, and aren't known to be a real contact's.", "properties": {}}, "known_limit": "Where our DFT code holds a lanthanide's 4f shell in the core, it uses pslibrary's PAW files with an added f projector. That projector was set by agreement with VASP, so a repeat in VASP isn't wholly independent.", "notes": ["the 4f electrons of Er are held in the core, as for a trivalent atom", "every interface is clean and at 0 K; the search lets the outer 3 to 4 Å of each crystal mix, which for a reactive metal can take up most or all of the contact, as that may be only 11 Å thick", "the search is short and can miss the lowest arrangement, and the barriers have no image lowering or band bending", "the k-mesh is shifted to leave out the zone's centre, so states at a band's very edge aren't sampled; a negative barrier means that the Fermi level lies in the band, and its size is rough", "VASP supplied the band edges' small steps from the k-mesh to the true extrema, and the spin–orbit shift", "the learned potential was given Y in place of Er", "the two mixed elements' chemical potentials differ as the energies of formation of InP and GaP do, or as nearly as the contact allows", "InGaP₂ is an ordered crystal, which stands for the alloy with equal parts"], "caution": "Some of these results are doubtful; see the notes after them.", "electron_barrier_eV": 0.88, "hole_barrier_eV": 0.85, "hse06_band_gap_eV": 1.73, "interface_energy_J_per_m2": 0.35, "interface_energy_with_no_reservoir_J_per_m2": 0.82, "values_are": "means over the cells", "cells_without_a_result": 0, "barrier_standard_error_eV": 0.38, "barrier_standard_error_is": "from these cells' scatter", "chemical_potentials_against_the_elements_eV": {"In": -0.35, "Ga": -0.64, "P": -0.35, "Er": -2.24, "S": -2.24}, "cells": [{"contact_face": "(100)", "contact_strains_percent": [4.0, 4.0], "area_angstrom2": 64.1, "formula": "Er24Ga16In16P36S24", "electron_barrier_eV": 1.63, "hole_barrier_eV": 0.1, "interface_energy_J_per_m2": 0.18, "k_mesh": [4, 4, 1], "largest_force_eV_per_angstrom": 0.053, "relaxation_settled": true, "thickest_mixed_layer_angstrom": 0.0, "contact_atoms": 48, "contact_atoms_over_3.6_angstrom_from_the_semiconductors": 32, "structure_from_the_learned_potential": {"lattice_angstrom": [[8.004, 0.0, 0.0], [0.0, 8.004, 0.0], [-0.009, -0.053, 41.941]], "species": ["S", "Er", "Er", "S", "S", "Er", "Er", "S", "S", "S", "S", "S", "Er", "Er", "Er", "Er", "P", "P", "P", "P", "In", "In", "In", "In", "P", "P", "P", "P", "Ga", "Ga", "Ga", "Ga", "P", "P", "P", "P", "In", "In", "In", "In", "P", "P", "P", "P", "Ga", "Ga", "Ga", "Ga", "P", "P", "P", "P", "In", "In", "In", "In", "P", "P", "P", "P", "Ga", "Ga", "Ga", "Ga", "P", "P", "P", "P", "In", "In", "In", "In", "P", "P", "P", "P", "Ga", "Ga", "Ga", "Ga", "P", "P", "P", "P", "Er", "Er", "Er", "Er", "S", "S", "S", "S", "S", "S", "S", "S", "Er", "Er", "Er", "Er", "Er", "Er", "Er", "Er", "S", "S", "S", "S", "Er", "Er", "Er", "Er", "S", "S", "S", "S"], "cartesian_positions_angstrom": [[8.009, 8.022, -16.771], [6.01, 6.02, -16.856], [6.01, 2.018, -16.856], [4.007, 8.022, -16.771], [8.009, 4.02, -16.771], [2.008, 6.02, -16.856], [2.008, 2.018, -16.856], [4.007, 4.02, -16.771], [6.003, 2.016, -14.171], [6.003, 6.018, -14.171], [2.001, 2.016, -14.171], [2.001, 6.018, -14.171], [8.0, 4.022, -13.326], [3.997, 0.02, -13.326], [3.998, 4.022, -13.326], [7.999, 8.024, -13.326], [2.0, 4.004, -11.433], [6.002, 8.006, -11.433], [2.0, 8.006, -11.433], [6.002, 4.004, -11.433], [2.001, 2.003, -9.897], [6.004, 2.003, -9.897], [6.003, 6.005, -9.897], [2.001, 6.005, -9.897], [-0.001, 6.009, -8.324], [4.002, 2.007, -8.324], [-0.0, 2.007, -8.324], [4.002, 6.009, -8.324], [0.003, 0.006, -7.029], [0.003, 4.008, -7.029], [4.005, 8.01, -7.029], [4.005, 4.008, -7.029], [6.006, 0.0, -5.705], [6.006, 4.002, -5.705], [2.004, 8.004, -5.705], [2.004, 4.002, -5.705], [6.003, 6.003, -4.164], [6.003, 2.001, -4.164], [2.001, 6.003, -4.164], [2.001, 2.001, -4.164], [8.004, 6.003, -2.616], [0.0, 2.001, -2.616], [4.002, 6.003, -2.616], [4.002, 2.001, -2.616], [0.0, 0.0, -1.308], [0.0, 4.002, -1.308], [4.002, 8.004, -1.308], [4.002, 4.002, -1.308], [6.003, 0.0, 0.0], [6.003, 4.002, 0.0], [2.001, 8.004, 0.0], [2.001, 4.002, 0.0], [6.003, 6.003, 1.549], [6.003, 2.001, 1.549], [2.001, 6.003, 1.549], [2.001, 2.001, 1.549], [8.004, 6.003, 3.098], [0.0, 2.001, 3.098], [4.002, 6.003, 3.098], [4.002, 2.001, 3.098], [0.0, 0.0, 4.406], [0.0, 4.002, 4.406], [4.002, 8.004, 4.406], [4.002, 4.002, 4.406], [6.003, -0.006, 5.699], [6.003, 3.996, 5.699], [2.001, 7.998, 5.699], [2.001, 3.996, 5.699], [6.001, 5.998, 7.275], [1.999, 5.998, 7.274], [1.999, 1.996, 7.274], [6.0, 1.996, 7.275], [-0.002, 1.992, 8.807], [3.999, 5.994, 8.807], [8.002, 5.994, 8.807], [3.999, 1.992, 8.807], [-0.0, 3.993, 10.141], [-0.001, 7.995, 10.141], [4.002, 3.993, 10.141], [4.002, 7.995, 10.141], [6.002, 7.987, 11.446], [6.002, 3.985, 11.446], [2.0, 7.987, 11.446], [2.0, 3.985, 11.446], [5.993, 1.983, 13.36], [5.994, 5.985, 13.36], [1.991, 5.985, 13.36], [1.991, 1.983, 13.36], [7.996, 3.971, 14.181], [3.994, 3.971, 14.181], [7.996, 7.973, 14.181], [3.994, 7.973, 14.181], [5.996, 1.965, 16.778], [1.994, 1.965, 16.778], [5.997, 5.967, 16.778], [1.994, 5.967, 16.778], [7.999, 3.965, 16.868], [3.997, 3.965, 16.868], [7.999, 7.967, 16.868], [3.997, 7.967, 16.868], [6.002, 1.963, 19.624], [6.002, 5.965, 19.624], [2.0, 1.963, 19.624], [2.0, 5.965, 19.624], [3.998, 3.965, 19.59], [3.998, 7.967, 19.59], [8.0, 3.965, 19.59], [8.0, 7.967, 19.59], [4.0, 7.967, 22.322], [4.0, 3.965, 22.322], [8.002, 7.967, 22.322], [8.002, 3.965, 22.322], [1.997, 1.965, 22.362], [1.997, 5.967, 22.362], [5.999, 1.965, 22.362], [5.999, 5.967, 22.362]]}, "structure_relaxed_in_r2scan": {"lattice_angstrom": [[8.004, 0.0, 0.0], [0.0, 8.004, 0.0], [-0.005, -0.051, 41.752]], "species": ["S", "Er", "Er", "S", "S", "Er", "Er", "S", "S", "S", "S", "S", "Er", "Er", "Er", "Er", "P", "P", "P", "P", "In", "In", "In", "In", "P", "P", "P", "P", "Ga", "Ga", "Ga", "Ga", "P", "P", "P", "P", "In", "In", "In", "In", "P", "P", "P", "P", "Ga", "Ga", "Ga", "Ga", "P", "P", "P", "P", "In", "In", "In", "In", "P", "P", "P", "P", "Ga", "Ga", "Ga", "Ga", "P", "P", "P", "P", "In", "In", "In", "In", "P", "P", "P", "P", "Ga", "Ga", "Ga", "Ga", "P", "P", "P", "P", "Er", "Er", "Er", "Er", "S", "S", "S", "S", "S", "S", "S", "S", "Er", "Er", "Er", "Er", "Er", "Er", "Er", "Er", "S", "S", "S", "S", "Er", "Er", "Er", "Er", "S", "S", "S", "S"], "cartesian_positions_angstrom": [[8.006, 8.02, -16.753], [6.006, 6.02, -16.789], [6.006, 2.018, -16.789], [4.004, 8.02, -16.753], [8.006, 4.018, -16.753], [2.004, 6.02, -16.789], [2.004, 2.018, -16.789], [4.004, 4.018, -16.753], [6.005, 2.013, -14.169], [6.005, 6.015, -14.169], [2.003, 2.013, -14.169], [2.003, 6.015, -14.169], [8.002, 4.012, -13.31], [4.0, 0.01, -13.31], [4.0, 4.012, -13.31], [8.002, 8.014, -13.31], [2.0, 4.012, -11.464], [6.002, 8.014, -11.464], [2.0, 8.014, -11.464], [6.002, 4.012, -11.464], [2.001, 2.01, -9.911], [6.003, 2.01, -9.911], [6.003, 6.012, -9.911], [2.001, 6.012, -9.911], [-0.0, 6.008, -8.346], [4.002, 2.006, -8.346], [-0.0, 2.006, -8.346], [4.002, 6.008, -8.346], [0.0, 0.005, -7.036], [0.0, 4.007, -7.036], [4.002, 8.009, -7.036], [4.002, 4.007, -7.037], [6.003, 0.001, -5.719], [6.003, 4.003, -5.719], [2.001, 8.005, -5.719], [2.001, 4.003, -5.719], [6.003, 6.003, -4.164], [6.003, 2.001, -4.164], [2.001, 6.003, -4.164], [2.001, 2.001, -4.164], [8.004, 6.003, -2.616], [0.0, 2.001, -2.616], [4.002, 6.003, -2.616], [4.002, 2.001, -2.616], [0.0, 0.0, -1.308], [0.0, 4.002, -1.308], [4.002, 8.004, -1.308], [4.002, 4.002, -1.308], [6.003, 0.0, 0.0], [6.003, 4.002, 0.0], [2.001, 8.004, 0.0], [2.001, 4.002, 0.0], [6.003, 6.003, 1.549], [6.003, 2.001, 1.549], [2.001, 6.003, 1.549], [2.001, 2.001, 1.549], [8.004, 6.003, 3.098], [0.0, 2.001, 3.098], [4.002, 6.003, 3.098], [4.002, 2.001, 3.098], [0.0, 0.0, 4.406], [0.0, 4.002, 4.406], [4.002, 8.004, 4.406], [4.002, 4.002, 4.406], [6.003, -0.003, 5.721], [6.003, 3.999, 5.721], [2.001, 8.001, 5.721], [2.001, 3.999, 5.721], [6.001, 5.999, 7.283], [1.999, 5.999, 7.283], [1.999, 1.997, 7.283], [6.001, 1.997, 7.283], [-0.002, 1.993, 8.833], [4.0, 5.995, 8.833], [8.002, 5.995, 8.833], [4.0, 1.993, 8.833], [-0.002, 3.993, 10.163], [-0.002, 7.995, 10.163], [3.999, 3.993, 10.163], [3.999, 7.995, 10.163], [6.0, 7.992, 11.497], [6.0, 3.99, 11.497], [1.998, 7.991, 11.497], [1.998, 3.989, 11.497], [6.002, 1.988, 13.364], [6.002, 5.99, 13.364], [2.0, 5.989, 13.364], [2.0, 1.987, 13.364], [8.001, 3.974, 14.214], [3.999, 3.974, 14.214], [8.001, 7.976, 14.214], [3.999, 7.976, 14.214], [5.999, 1.969, 16.806], [1.997, 1.969, 16.806], [5.999, 5.971, 16.806], [1.997, 5.971, 16.806], [8.0, 3.97, 16.84], [3.998, 3.97, 16.84], [8.0, 7.972, 16.84], [3.998, 7.972, 16.84], [6.0, 1.968, 19.605], [6.0, 5.97, 19.605], [1.998, 1.968, 19.605], [1.998, 5.97, 19.605], [3.999, 3.969, 19.519], [3.999, 7.971, 19.519], [8.001, 3.969, 19.519], [8.001, 7.971, 19.519], [3.999, 7.969, 22.208], [3.999, 3.967, 22.208], [8.001, 7.969, 22.208], [8.001, 3.967, 22.208], [1.998, 1.966, 22.292], [1.998, 5.968, 22.292], [6.0, 1.966, 22.292], [6.0, 5.968, 22.292]]}}, {"contact_face": "(100)", "contact_strains_percent": [4.0, 4.0], "area_angstrom2": 80.1, "formula": "Er30Ga20In20P46S30", "electron_barrier_eV": 0.43, "hole_barrier_eV": 1.31, "interface_energy_J_per_m2": 0.44, "rough_electron_barriers_at_the_semiconductors_upper_and_lower_faces_from_the_field_in_its_middle_eV": [0.71, 0.14], "k_mesh": [4, 4, 1], "largest_force_eV_per_angstrom": 0.1, "relaxation_settled": true, "thickest_mixed_layer_angstrom": 0.0, "contact_atoms": 60, "contact_atoms_over_3.6_angstrom_from_the_semiconductors": 43, "structure_from_the_learned_potential": {"lattice_angstrom": [[4.002, 8.004, 0.0], [-8.004, 4.002, 0.0], [2.871, -4.134, 42.575]], "species": ["S", "S", "Er", "S", "Er", "S", "Er", "Er", "S", "Er", "S", "S", "S", "S", "S", "Er", "Er", "Er", "Er", "Er", "P", "P", "P", "P", "P", "P", "In", "In", "In", "In", "In", "P", "P", "P", "P", "P", "Ga", "Ga", "Ga", "Ga", "Ga", "P", "P", "P", "P", "P", "In", "In", "In", "In", "In", "P", "P", "P", "P", "P", "Ga", "Ga", "Ga", "Ga", "Ga", "P", "P", "P", "P", "P", "In", "In", "In", "In", "In", "P", "P", "P", "P", "P", "Ga", "Ga", "Ga", "Ga", "Ga", "P", "P", "P", "P", "P", "In", "In", "In", "In", "In", "P", "P", "P", "P", "P", "Ga", "Ga", "Ga", "Ga", "Ga", "P", "P", "P", "P", "P", "Er", "Er", "Er", "Er", "Er", "S", "S", "S", "S", "S", "Er", "Er", "S", "Er", "Er", "Er", "S", "S", "S", "S", "Er", "Er", "Er", "Er", "Er", "S", "S", "S", "S", "S", "Er", "Er", "Er", "Er", "Er", "S", "S", "S", "S", "S"], "cartesian_positions_angstrom": [[-5.833, 5.462, -17.221], [2.982, 7.088, -17.194], [-5.487, 8.283, -17.285], [-3.392, 2.246, -17.183], [-2.212, 10.677, -17.252], [-2.669, 7.862, -17.19], [0.187, 7.48, -17.17], [-3.095, 5.032, -17.15], [-0.302, 4.652, -17.059], [-0.592, 1.827, -17.087], [-5.577, 8.56, -14.677], [-1.969, 10.48, -14.59], [-0.003, 7.408, -14.472], [-3.152, 5.214, -14.406], [-0.194, 1.814, -14.355], [-2.726, 7.897, -14.337], [-0.329, 4.626, -13.965], [-5.639, 6.176, -13.23], [-4.18, 11.15, -13.116], [-0.001, 9.669, -12.758], [-4.04, 8.403, -11.999], [-5.861, 3.918, -11.587], [1.805, 8.035, -11.467], [0.854, 3.898, -11.416], [-1.947, 8.086, -11.419], [-1.385, 3.905, -11.395], [1.895, 5.923, -10.031], [-6.094, 5.89, -9.893], [-1.902, 5.973, -9.914], [-1.894, 1.894, -9.788], [-2.001, 10.082, -9.763], [-3.995, 6.028, -8.453], [-4.096, 10.004, -8.396], [-3.951, 2.05, -8.31], [0.026, 6.026, -8.292], [0.032, 1.957, -8.222], [-3.99, 4.061, -7.038], [-4.002, 8.007, -7.077], [-0.021, -0.055, -6.981], [0.015, 4.031, -6.994], [-0.002, 8.022, -7.005], [-5.992, 3.992, -5.727], [2.028, 3.998, -5.724], [1.987, 8.001, -5.699], [-1.999, 4.012, -5.721], [-2.02, 8.009, -5.738], [-2.001, 10.005, -4.164], [-6.003, 6.003, -4.164], [2.001, 6.003, -4.164], [-2.001, 2.001, -4.164], [-2.001, 6.003, -4.164], [0.0, 10.005, -2.616], [-4.002, 6.003, -2.616], [-4.002, 10.005, -2.616], [0.0, 2.001, -2.616], [0.0, 6.003, -2.616], [-4.002, 4.002, -1.308], [-4.002, 8.004, -1.308], [0.0, 0.0, -1.308], [0.0, 4.002, -1.308], [0.0, 8.004, -1.308], [-6.003, 4.002, 0.0], [2.001, 4.002, 0.0], [2.001, 8.004, 0.0], [-2.001, 4.002, 0.0], [-2.001, 8.004, 0.0], [-2.001, 10.005, 1.549], [-6.003, 6.003, 1.549], [2.001, 6.003, 1.549], [-2.001, 2.001, 1.549], [-2.001, 6.003, 1.549], [0.0, 10.005, 3.098], [-4.002, 6.003, 3.098], [-4.002, 10.005, 3.098], [0.0, 2.001, 3.098], [0.0, 6.003, 3.098], [-4.002, 4.002, 4.406], [-4.002, 8.004, 4.406], [0.0, 0.0, 4.406], [0.0, 4.002, 4.406], [0.0, 8.004, 4.406], [-6.008, 4.014, 5.717], [1.992, 3.953, 5.704], [2.003, 8.012, 5.716], [-1.993, 4.019, 5.703], [-1.994, 7.986, 5.713], [1.98, 5.97, 7.21], [-1.982, 10.003, 7.24], [-1.976, 2.03, 7.253], [-2.029, 5.998, 7.293], [-5.997, 5.988, 7.325], [-4.017, 9.812, 8.719], [-3.981, 2.153, 8.768], [0.015, 6.097, 8.798], [-0.023, 1.898, 8.864], [-4.0, 5.984, 8.885], [0.023, 4.032, 9.961], [0.076, 8.251, 10.081], [-4.076, 11.64, 10.107], [-3.954, 7.944, 10.224], [-4.072, 4.047, 10.255], [-1.852, 8.046, 11.452], [-6.168, 3.948, 11.478], [1.988, 7.944, 11.472], [1.923, 3.982, 11.499], [-1.898, 4.055, 11.514], [-0.112, 1.873, 12.208], [-0.023, 6.152, 12.453], [-1.853, 10.003, 13.461], [-4.995, 7.423, 13.965], [-2.599, 4.108, 14.203], [0.712, 9.528, 14.363], [-4.382, 9.988, 14.382], [0.19, 3.719, 14.406], [-2.206, 6.802, 14.449], [-5.24, 4.7, 14.499], [1.006, 9.31, 16.982], [-4.557, 10.155, 17.009], [-4.974, 7.356, 17.046], [0.239, 3.728, 17.116], [-2.143, 6.945, 17.113], [-5.398, 4.54, 17.151], [-2.562, 4.116, 17.083], [0.645, 6.535, 17.087], [-0.188, 0.931, 17.112], [-1.778, 9.746, 17.147], [-1.774, 9.743, 19.948], [-0.156, 0.945, 19.934], [-2.558, 4.151, 19.892], [-4.978, 7.33, 19.909], [0.616, 6.527, 19.901], [-5.37, 4.534, 19.886], [0.235, 3.734, 19.838], [-2.177, 6.95, 19.84], [-4.576, 10.142, 19.81], [1.029, 9.342, 19.787], [-5.375, 4.544, 22.628], [0.227, 3.737, 22.564], [-2.166, 6.939, 22.571], [-4.569, 10.135, 22.574], [1.046, 9.336, 22.552], [-4.973, 7.34, 22.66], [0.639, 6.537, 22.62], [-1.762, 9.744, 22.707], [-0.168, 0.931, 22.68], [-2.578, 4.137, 22.598]]}, "structure_relaxed_in_r2scan": {"lattice_angstrom": [[4.002, 8.004, 0.0], [-8.004, 4.002, 0.0], [2.859, -4.14, 42.387]], "species": ["S", "S", "Er", "S", "Er", "S", "Er", "Er", "S", "Er", "S", "S", "S", "S", "S", "Er", "Er", "Er", "Er", "Er", "P", "P", "P", "P", "P", "P", "In", "In", "In", "In", "In", "P", "P", "P", "P", "P", "Ga", "Ga", "Ga", "Ga", "Ga", "P", "P", "P", "P", "P", "In", "In", "In", "In", "In", "P", "P", "P", "P", "P", "Ga", "Ga", "Ga", "Ga", "Ga", "P", "P", "P", "P", "P", "In", "In", "In", "In", "In", "P", "P", "P", "P", "P", "Ga", "Ga", "Ga", "Ga", "Ga", "P", "P", "P", "P", "P", "In", "In", "In", "In", "In", "P", "P", "P", "P", "P", "Ga", "Ga", "Ga", "Ga", "Ga", "P", "P", "P", "P", "P", "Er", "Er", "Er", "Er", "Er", "S", "S", "S", "S", "S", "Er", "Er", "S", "Er", "Er", "Er", "S", "S", "S", "S", "Er", "Er", "Er", "Er", "Er", "S", "S", "S", "S", "S", "Er", "Er", "Er", "Er", "Er", "S", "S", "S", "S", "S"], "cartesian_positions_angstrom": [[-5.837, 5.457, -17.172], [2.977, 7.075, -17.167], [-5.493, 8.26, -17.211], [-3.401, 2.235, -17.132], [-2.209, 10.675, -17.182], [-2.672, 7.852, -17.158], [0.198, 7.478, -17.102], [-3.107, 5.02, -17.077], [-0.299, 4.649, -17.02], [-0.596, 1.822, -17.029], [-5.572, 8.577, -14.646], [-1.982, 10.459, -14.549], [-0.05, 7.373, -14.446], [-3.16, 5.242, -14.38], [-0.139, 1.798, -14.328], [-2.743, 7.902, -14.356], [-0.331, 4.59, -14.016], [-5.62, 6.192, -13.24], [-4.155, 11.162, -13.093], [-0.055, 9.584, -12.754], [-4.042, 8.417, -12.024], [-5.852, 3.941, -11.598], [1.808, 8.038, -11.486], [0.859, 3.905, -11.446], [-1.961, 8.078, -11.422], [-1.369, 3.938, -11.437], [1.908, 5.911, -10.068], [-6.098, 5.917, -9.91], [-1.896, 5.971, -9.925], [-1.898, 1.923, -9.845], [-1.996, 10.09, -9.785], [-3.994, 6.023, -8.458], [-4.094, 10.0, -8.405], [-3.947, 2.051, -8.327], [0.036, 6.024, -8.307], [0.022, 1.961, -8.245], [-3.992, 4.054, -7.047], [-3.996, 8.004, -7.085], [-0.021, -0.056, -7.001], [0.012, 4.026, -7.007], [0.002, 8.026, -7.024], [-5.997, 3.996, -5.732], [2.026, 3.998, -5.73], [1.989, 8.002, -5.706], [-2.001, 4.012, -5.723], [-2.013, 8.011, -5.74], [-2.001, 10.005, -4.164], [-6.003, 6.003, -4.164], [2.001, 6.003, -4.164], [-2.001, 2.001, -4.164], [-2.001, 6.003, -4.164], [0.0, 10.005, -2.616], [-4.002, 6.003, -2.616], [-4.002, 10.005, -2.616], [0.0, 2.001, -2.616], [0.0, 6.003, -2.616], [-4.002, 4.002, -1.308], [-4.002, 8.004, -1.308], [0.0, 0.0, -1.308], [0.0, 4.002, -1.308], [0.0, 8.004, -1.308], [-6.003, 4.002, 0.0], [2.001, 4.002, 0.0], [2.001, 8.004, 0.0], [-2.001, 4.002, 0.0], [-2.001, 8.004, 0.0], [-2.001, 10.005, 1.549], [-6.003, 6.003, 1.549], [2.001, 6.003, 1.549], [-2.001, 2.001, 1.549], [-2.001, 6.003, 1.549], [0.0, 10.005, 3.098], [-4.002, 6.003, 3.098], [-4.002, 10.005, 3.098], [0.0, 2.001, 3.098], [0.0, 6.003, 3.098], [-4.002, 4.002, 4.406], [-4.002, 8.004, 4.406], [0.0, 0.0, 4.406], [0.0, 4.002, 4.406], [0.0, 8.004, 4.406], [-6.009, 4.018, 5.725], [1.99, 3.955, 5.71], [2.003, 8.015, 5.723], [-1.992, 4.024, 5.709], [-1.994, 7.991, 5.717], [1.975, 5.97, 7.226], [-1.981, 10.004, 7.258], [-1.97, 2.037, 7.275], [-2.019, 6.004, 7.313], [-6.006, 5.99, 7.35], [-4.018, 9.81, 8.728], [-3.977, 2.161, 8.785], [0.018, 6.094, 8.824], [-0.025, 1.919, 8.9], [-4.0, 5.995, 8.899], [0.028, 4.048, 10.013], [0.089, 8.246, 10.095], [-4.095, 11.643, 10.119], [-3.965, 7.954, 10.25], [-4.071, 4.055, 10.271], [-1.844, 8.07, 11.46], [-6.187, 3.963, 11.48], [1.986, 7.948, 11.506], [1.929, 3.994, 11.557], [-1.901, 4.073, 11.562], [-0.117, 1.886, 12.192], [-0.073, 6.167, 12.473], [-1.85, 10.036, 13.429], [-5.028, 7.424, 14.032], [-2.574, 4.109, 14.257], [0.678, 9.565, 14.39], [-4.334, 9.952, 14.401], [0.186, 3.713, 14.403], [-2.218, 6.784, 14.447], [-5.203, 4.695, 14.494], [1.007, 9.304, 16.968], [-4.549, 10.163, 16.988], [-4.968, 7.35, 17.051], [0.241, 3.727, 17.082], [-2.13, 6.954, 17.074], [-5.399, 4.53, 17.107], [-2.556, 4.118, 17.094], [0.65, 6.529, 17.113], [-0.179, 0.933, 17.145], [-1.773, 9.748, 17.173], [-1.775, 9.732, 19.911], [-0.168, 0.935, 19.899], [-2.548, 4.137, 19.844], [-4.975, 7.342, 19.857], [0.621, 6.544, 19.866], [-5.364, 4.537, 19.828], [0.244, 3.732, 19.783], [-2.182, 6.939, 19.779], [-4.57, 10.138, 19.764], [1.024, 9.344, 19.745], [-5.411, 4.514, 22.54], [0.203, 3.737, 22.472], [-2.139, 6.955, 22.474], [-4.574, 10.136, 22.508], [1.042, 9.306, 22.481], [-4.977, 7.325, 22.566], [0.639, 6.523, 22.541], [-1.764, 9.734, 22.626], [-0.178, 0.926, 22.6], [-2.597, 4.138, 22.511]]}}, {"contact_face": "(110)", "contact_strains_percent": [4.0, -1.9], "area_angstrom2": 64.1, "formula": "Er21Ga14In17P35S18", "electron_barrier_eV": 0.59, "hole_barrier_eV": 1.15, "interface_energy_J_per_m2": 0.43, "rough_electron_barriers_at_the_semiconductors_upper_and_lower_faces_from_the_field_in_its_middle_eV": [0.72, 0.45], "k_mesh": [6, 2, 1], "largest_force_eV_per_angstrom": 0.091, "relaxation_settled": true, "thickest_mixed_layer_angstrom": 1.7, "contact_atoms": 39, "contact_atoms_over_3.6_angstrom_from_the_semiconductors": 24, "structure_from_the_learned_potential": {"lattice_angstrom": [[4.002, 4.002, 0.0], [-8.004, 8.004, 0.0], [-1.503, -0.828, 37.821]], "species": ["Er", "Er", "Er", "S", "S", "S", "S", "S", "P", "Er", "Er", "Er", "Er", "P", "P", "P", "In", "In", "In", "In", "In", "P", "P", "P", "P", "Ga", "Ga", "Ga", "Ga", "P", "P", "P", "P", "In", "In", "In", "In", "P", "P", "P", "P", "Ga", "Ga", "Ga", "Ga", "P", "P", "P", "P", "In", "In", "In", "In", "P", "P", "P", "P", "Ga", "Ga", "Ga", "Ga", "P", "P", "P", "P", "In", "In", "In", "In", "P", "P", "P", "P", "Ga", "Ga", "Er", "Er", "P", "P", "P", "S", "Er", "Er", "Er", "S", "S", "S", "Er", "Er", "Er", "S", "S", "S", "Er", "Er", "Er", "S", "S", "S", "Er", "Er", "Er", "S", "S", "S"], "cartesian_positions_angstrom": [[-6.457, 8.777, -16.19], [-1.148, 3.499, -16.131], [-3.769, 6.097, -16.088], [0.866, 5.485, -16.03], [-4.418, 10.738, -16.028], [-1.815, 8.142, -15.983], [0.243, 2.075, -14.232], [-5.214, 7.415, -14.191], [-2.465, 4.837, -14.074], [2.251, 4.098, -14.049], [-0.454, 6.841, -13.889], [-3.159, 9.431, -13.844], [-0.98, 3.484, -12.347], [1.045, 5.474, -12.046], [-4.806, 10.537, -12.025], [-2.15, 7.781, -11.64], [-4.784, 7.888, -11.57], [-1.966, 9.85, -10.0], [-2.025, 5.644, -9.931], [-5.938, 10.045, -9.811], [-2.261, 2.608, -9.742], [-0.062, 2.022, -8.468], [-4.018, 5.955, -8.343], [-3.909, 9.986, -8.344], [-0.138, 6.056, -8.248], [-0.045, 8.045, -6.947], [-3.996, 7.963, -7.036], [0.039, 0.01, -7.059], [0.025, 4.011, -7.032], [-2.039, 8.007, -5.685], [-5.993, 8.016, -5.736], [2.033, 4.0, -5.755], [-1.984, 3.989, -5.722], [-2.001, 6.003, -4.164], [-6.003, 6.003, -4.164], [2.001, 2.001, -4.164], [2.001, 6.003, -4.164], [0.0, 6.003, -2.616], [-4.002, 6.003, -2.616], [-4.002, 10.005, -2.616], [0.0, 2.001, -2.616], [0.0, 8.004, -1.308], [-4.002, 8.004, -1.308], [0.0, 0.0, -1.308], [0.0, 4.002, -1.308], [-2.001, 8.004, 0.0], [-6.003, 8.004, 0.0], [2.001, 4.002, 0.0], [-2.001, 4.002, 0.0], [-2.001, 6.003, 1.549], [-6.003, 6.003, 1.549], [2.001, 2.001, 1.549], [2.001, 6.003, 1.549], [0.0, 6.003, 3.098], [-4.002, 6.003, 3.098], [-4.002, 10.005, 3.098], [0.0, 2.001, 3.098], [0.0, 8.004, 4.406], [-4.002, 8.004, 4.406], [0.0, 0.0, 4.406], [0.0, 4.002, 4.406], [-2.015, 8.049, 5.722], [-6.024, 8.019, 5.722], [2.029, 3.966, 5.714], [-1.993, 3.964, 5.707], [-1.996, 6.001, 7.175], [-1.89, 1.958, 7.257], [-2.148, 10.052, 7.296], [-5.991, 9.993, 7.308], [-4.046, 6.112, 8.707], [0.035, 5.832, 8.712], [0.077, 2.133, 8.936], [-4.079, 9.877, 9.028], [0.008, 7.972, 9.52], [3.784, 4.04, 9.949], [-3.699, 7.671, 11.026], [-0.296, 4.182, 11.016], [2.414, 5.038, 11.635], [-3.104, 4.697, 11.678], [-0.874, 7.275, 11.683], [-6.286, 6.956, 11.73], [1.278, 6.596, 13.52], [-7.949, 7.998, 13.565], [-5.189, 5.311, 13.578], [-5.943, 9.978, 13.857], [-3.329, 7.415, 13.875], [-0.603, 4.517, 13.874], [-1.953, 5.961, 15.758], [-4.649, 8.67, 15.842], [0.741, 3.271, 15.834], [-1.288, 1.297, 15.666], [-3.949, 3.953, 15.654], [-6.625, 6.643, 15.663], [-5.281, 5.3, 17.724], [-7.953, 7.967, 17.767], [-2.63, 2.633, 17.739], [-0.634, 4.64, 17.756], [-3.272, 7.291, 17.74], [-5.957, 9.971, 17.806], [-4.608, 8.609, 19.727], [0.706, 3.301, 19.746], [-1.965, 5.978, 19.744], [-3.967, 3.978, 19.707], [-6.602, 6.603, 19.721], [-1.304, 1.31, 19.717]]}, "structure_relaxed_in_r2scan": {"lattice_angstrom": [[4.002, 4.002, 0.0], [-8.004, 8.004, 0.0], [-1.466, -0.823, 37.533]], "species": ["Er", "Er", "Er", "S", "S", "S", "S", "S", "P", "Er", "Er", "Er", "Er", "P", "P", "P", "In", "In", "In", "In", "In", "P", "P", "P", "P", "Ga", "Ga", "Ga", "Ga", "P", "P", "P", "P", "In", "In", "In", "In", "P", "P", "P", "P", "Ga", "Ga", "Ga", "Ga", "P", "P", "P", "P", "In", "In", "In", "In", "P", "P", "P", "P", "Ga", "Ga", "Ga", "Ga", "P", "P", "P", "P", "In", "In", "In", "In", "P", "P", "P", "P", "Ga", "Ga", "Er", "Er", "P", "P", "P", "S", "Er", "Er", "Er", "S", "S", "S", "Er", "Er", "Er", "S", "S", "S", "Er", "Er", "Er", "S", "S", "S", "Er", "Er", "Er", "S", "S", "S"], "cartesian_positions_angstrom": [[-6.479, 8.787, -16.117], [-1.164, 3.501, -16.066], [-3.788, 6.09, -16.036], [0.853, 5.489, -15.994], [-4.442, 10.75, -15.981], [-1.828, 8.131, -15.944], [0.202, 2.089, -14.214], [-5.194, 7.441, -14.194], [-2.505, 4.826, -14.059], [2.223, 4.095, -14.037], [-0.482, 6.833, -13.895], [-3.158, 9.475, -13.868], [-1.016, 3.508, -12.342], [1.018, 5.468, -12.083], [-4.78, 10.559, -12.043], [-2.139, 7.819, -11.673], [-4.779, 7.903, -11.577], [-1.97, 9.86, -10.037], [-2.038, 5.646, -10.023], [-5.937, 10.093, -9.83], [-2.232, 2.532, -9.768], [-0.044, 2.009, -8.441], [-4.006, 5.951, -8.357], [-3.911, 9.982, -8.342], [-0.144, 6.045, -8.275], [-0.037, 8.027, -6.976], [-3.987, 7.955, -7.054], [0.049, -0.001, -7.051], [0.025, 4.013, -7.043], [-2.026, 8.004, -5.69], [-5.979, 8.012, -5.725], [2.031, 4.002, -5.747], [-1.989, 3.992, -5.718], [-2.001, 6.003, -4.164], [-6.003, 6.003, -4.164], [2.001, 2.001, -4.164], [2.001, 6.003, -4.164], [0.0, 6.003, -2.616], [-4.002, 6.003, -2.616], [-4.002, 10.005, -2.616], [0.0, 2.001, -2.616], [0.0, 8.004, -1.308], [-4.002, 8.004, -1.308], [0.0, 0.0, -1.308], [0.0, 4.002, -1.308], [-2.001, 8.004, 0.0], [-6.003, 8.004, 0.0], [2.001, 4.002, 0.0], [-2.001, 4.002, 0.0], [-2.001, 6.003, 1.549], [-6.003, 6.003, 1.549], [2.001, 2.001, 1.549], [2.001, 6.003, 1.549], [0.0, 6.003, 3.098], [-4.002, 6.003, 3.098], [-4.002, 10.005, 3.098], [0.0, 2.001, 3.098], [0.0, 8.004, 4.406], [-4.002, 8.004, 4.406], [0.0, 0.0, 4.406], [0.0, 4.002, 4.406], [-2.014, 8.055, 5.736], [-6.027, 8.022, 5.728], [2.032, 3.971, 5.716], [-1.999, 3.977, 5.714], [-1.996, 6.007, 7.221], [-1.897, 1.964, 7.274], [-2.149, 10.063, 7.336], [-5.984, 9.998, 7.331], [-4.048, 6.133, 8.75], [0.047, 5.823, 8.745], [0.066, 2.16, 8.945], [-4.085, 9.905, 9.071], [0.005, 7.975, 9.553], [3.727, 4.083, 9.952], [-3.731, 7.657, 11.075], [-0.277, 4.191, 11.051], [2.4, 5.015, 11.679], [-3.084, 4.701, 11.703], [-0.89, 7.264, 11.707], [-6.269, 6.919, 11.784], [1.29, 6.611, 13.538], [-7.935, 7.992, 13.612], [-5.199, 5.28, 13.601], [-5.934, 9.969, 13.861], [-3.336, 7.395, 13.916], [-0.581, 4.523, 13.9], [-1.94, 5.957, 15.746], [-4.657, 8.666, 15.81], [0.759, 3.266, 15.794], [-1.284, 1.3, 15.638], [-3.938, 3.95, 15.63], [-6.614, 6.626, 15.645], [-5.28, 5.29, 17.646], [-7.948, 7.962, 17.668], [-2.621, 2.635, 17.646], [-0.612, 4.633, 17.669], [-3.271, 7.288, 17.649], [-5.957, 9.967, 17.712], [-4.61, 8.615, 19.575], [0.723, 3.29, 19.598], [-1.964, 5.965, 19.565], [-3.958, 3.96, 19.555], [-6.602, 6.614, 19.57], [-1.295, 1.307, 19.566]]}}], "notes_on_the_results": {"notes": ["in cells 1, 2 and 3 the two interfaces together are rich in the semiconductor's anions, as the search could choose among a face's endings and add atoms; a real contact with fewer to draw on could have another barrier", "at electron barriers under 0.15 eV the Fermi level is inside r²SCAN's own conduction band, whose electrons may hold the barrier up", "at hole barriers under 0.21 eV the Fermi level is inside r²SCAN's own valence band, whose holes may hold the barrier up", "in 1 of its 3 cells the two crystals have mixed, so the interface isn't abrupt: the barrier there is that of the mixed layer found, and not of the contact's own crystal and face, and the interface energy includes the heat of that reaction, as far as this thin cell and short search let it go", "the search could add or remove atoms at the chemical potentials given, as if from a reservoir, and the interface energy includes what that gained; had the two crystals been their only source, with pure elements left over or the alloy's proportions shifted, the same cells would give 0.82 J/m², or less if those elements reacted in turn", "along (001) this ordered alloy is a stack of pure planes, and the search tried only three of each face's four endings, so which parent compound's layer meets the contact, and a surplus of up to a plane, may come from that limit or from only a slight preference"]}, "run_times": ["structure search with the learned potential PET-MAD, 4 runs (105 to 146 atoms): 460 to 592 s each on 16 vCPUs (AMD EPYC, Intel Xeon).", "r²SCAN relaxation in our DFT code, 3 runs (105 to 146 atoms): 73 to 147 s each on 16 vCPUs (AMD EPYC, Intel Xeon).", "r²SCAN single point in our DFT code (116 atoms): 621 s on 16 vCPUs (Intel Xeon).", "r²SCAN single point in our DFT code, 2 runs (105 to 146 atoms): 77 to 198 s each on 16 vCPUs (AMD EPYC)."]}